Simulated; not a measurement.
{"formula": "ScMoRh6", "space_group": "P4/mmm", "property": "plasma frequency and Fermi velocity", "method": {"name": "r²SCAN", "program": "The DFT code and BoltzTraP2 26.3.1", "known_error": "In our tests on 28 metals, its plasma frequencies missed the measured ones by 13% in the median and were mostly too high, most of all in the magnets Fe and FeSn, at 1.7 and 2.6 times the measured."}, "notes": ["BoltzTraP2 interpolated the bands from 2826 irreducible k-points. The sums over the Fermi surface are at 300 K, without spin–orbit coupling. The plasma frequency is Drude's, unscreened. All electrons are taken to have one mean free path λ, which isn't calculated. Correlations that make electrons heavier are left out."], "values": {"plasma_frequency_eV": 5.34, "rms_fermi_velocity_1e5_m_per_s": 5.38, "resistivity_times_mean_free_path_1e-16_ohm_m2": 9.85, "lowest_plasma_frequency_eV": 4.85, "highest_plasma_frequency_eV": 5.57, "resistivity_times_mean_free_path_along_best_axis_1e-16_ohm_m2": 9.2, "resistivity_times_mean_free_path_along_worst_axis_1e-16_ohm_m2": 11.5}, "structure": {"cell": {"a": 5.461, "c": 3.852}, "sites": [["Sc", "1a", 0, 0, 0], ["Mo", "1c", 0.5, 0.5, 0], ["Rh", "2f", 0, 0.5, 0], ["Rh", "4k", 0.2574, 0.2574, 0.5]], "relaxed_in": "r²SCAN", "starting_structure": "a calculated one from the Alexandria database"}, "ground_state": {"method": "r²SCAN", "program": "dft", "energy_above_hull_meV_per_atom": 0, "magnetic_order": "none"}, "notes_on_the_results": {"notes": ["The plasma frequency is 5.57 eV in the ab plane and 4.85 along c, with a root mean square of 5.34. On their own k-mesh, these sums have 0.54 states per eV and atom at the Fermi level.", "The resistivity times λ is 9.20 × 10⁻¹⁶ Ω m² in the ab plane and 11.5 along c, with a harmonic mean of 9.85."]}, "run_times": {"this_property": ["r²SCAN single point with band energies, 2 runs (8 atoms, 350 k-points): 11 s (bands at 75 k-points) and 14 s (bands at 180 k-points) on 4 vCPUs (AMD EPYC).", "r²SCAN single point with band energies, 9 runs (8 atoms, 350 k-points): from 8 s (bands at 942 k-points) to 17 s (bands at 1,080 k-points) on 16 vCPUs (AMD EPYC), summing to 1.8 min.", "BoltzTraP2, band interpolation and Boltzmann transport, 5 runs (8 atoms, 8 bands): from 5 s (75 irreducible k-points) to 73 s (2,826 irreducible k-points) on 4 vCPUs (AMD EPYC), summing to 1.8 min.", "Together these used 38 vCPU-minutes."]}}